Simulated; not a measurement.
{"formula": "MgCdSeS", "space_group": "R3m", "property": "Seebeck coefficient against doping and temperature", "of": {"carriers": "electrons"}, "method": {"name": "Boltzmann equation at a constant relaxation time, on HSE06's bands with spin–orbit coupling, as our own script fitted them to its levels and r²SCAN's", "program": "The DFT code and BoltzTraP2 26.3.1", "known_error": "In our only tests with gaps over 1 eV in r²SCAN, on three oxides and TiCoSb, whose gaps reach 2.2 eV, it fell short of all 14 measured coefficients, typically by a third."}, "notes": ["BoltzTraP2 interpolated the bands from 120 k-points that symmetry leaves distinct, and misses further points near the edges by about 1 meV.", "Each mass is that of one parabolic band with as many electrons and the same conductivity or Seebeck coefficient.", "The values without an axis are for grains of all orientations side by side.", "While one sign of carrier conducts, the coefficient depends on how the relaxation time changes with energy, and not on its length. The second set of values has scattering in proportion to the density of states, which in doped crystals missed measurements by more, nearly always falling short, and sometimes had the wrong sign.", "The highest power factor is sought among the dopings of 10¹⁷ to 10²¹ per cm³ that give the coefficient the carriers' own sign, and leave the Fermi level within 0.5 eV of the gap.", "Doping only moves the Fermi level in the static crystal's bands, which is crude at 10²¹ per cm³. Phonon drag and polarons are left out, and whether the crystal can be so doped or so heated isn't calculated.", "The remaining notes are on the crystal's structure and ground state.", "The gap in r²SCAN+rVV10 is typically 20 to 30% too narrow, by our tests."], "caution": "Some of these results are doubtful; see the notes after them.", "structure": {"cell": {"a": 4.15, "c": 20.441}, "sites": [["Mg", "3a", 0, 0, 0], ["Cd", "3a", 0, 0, 0.4907], ["Se", "3a", 0, 0, 0.8745], ["S", "3a", 0, 0, 0.3667]], "relaxed_in": "r²SCAN+rVV10", "starting_structure": "a calculated one from the Alexandria database"}, "values": {"net_doping_per_cm3": [1e+18, 1e+19, 1e+20, 1e+21], "seebeck_coefficient_microvolt_per_K": {"300 K": [-279, -110, -29, null], "600 K": [-369, -183, -57, null], "900 K": [-424, -232, -84, null]}, "seebeck_coefficient_with_scattering_by_density_of_states_microvolt_per_K": {"300 K": [-230, -75, -12, null], "600 K": [-316, -135, -26, null], "900 K": [-368, -179, -41, null]}, "seebeck_coefficient_by_axis_microvolt_per_K": {"a": {"300 K": [-278, -110, -29, null], "600 K": [-368, -182, -57, null], "900 K": [-423, -232, -83, null]}, "c": {"300 K": [-279, -111, -29, null], "600 K": [-370, -184, -58, null], "900 K": [-425, -234, -86, null]}}, "conductivity_over_relaxation_time_1e18_per_ohm_m_s": {"300 K": [0.15, 1.4, 11, null], "600 K": [0.14, 1.3, 11, null], "900 K": [0.13, 1.3, 11, null]}, "conductivity_over_relaxation_time_by_axis_1e18_per_ohm_m_s": {"a": {"300 K": [0.15, 1.4, 11, null], "600 K": [0.14, 1.4, 11, null], "900 K": [0.13, 1.3, 11, null]}, "c": {"300 K": [0.14, 1.4, 11, null], "600 K": [0.13, 1.3, 11, null], "900 K": [0.13, 1.2, 11, null]}}, "fermi_level_above_the_conduction_band_bottom_eV": {"300 K": [-0.01, 0.08, 0.37, null], "600 K": [-0.09, 0.06, 0.36, null], "900 K": [-0.19, 0.01, 0.35, null]}, "conductivity_mass_in_electron_masses": {"300 K": [0.19, 0.2, 0.25, null], "600 K": [0.2, 0.21, 0.25, null], "900 K": [0.21, 0.22, 0.26, null]}, "seebeck_mass_in_electron_masses": {"300 K": [0.18, 0.19, 0.21, null], "600 K": [0.19, 0.19, 0.21, null], "900 K": [0.19, 0.2, 0.21, null]}, "highest_power_factor_over_relaxation_time_1e10_W_per_m_K2_s": {"300 K": 1.7, "600 K": 4.8, "900 K": 8.6}, "doping_at_that_power_factor_per_cm3": {"300 K": 7e+18, "600 K": 2e+19, "900 K": 4e+19}, "seebeck_coefficient_at_that_power_factor_microvolt_per_K": {"300 K": -131, "600 K": -133, "900 K": -136}, "gap_of_these_bands_eV": 2.2}, "ground_state": {"method": "r²SCAN+rVV10", "program": "dft", "energy_above_hull_meV_per_atom": 68, "magnetic_order": "none"}, "notes_on_the_results": {"notes": ["The bands are r²SCAN's, corrected by a fit to HSE06's own levels at 56 k-points. Near the edges the fit misses a point that is left out of it by about 1 meV, on average.", "The bands have a gap of 2.20 eV, against a gap of 1.81 eV in r²SCAN with spin–orbit coupling.", "Within 0.3 eV of their bottom, the conduction bands have minima at Γ (one valley).", "A null Seebeck coefficient at one doping is where the Fermi level would lie over 0.5 eV beyond the gap, which wasn't calculated."]}, "run_times": {"this_property": ["r²SCAN single point, 2 runs (4 atoms): 5 s (108 k-points) and 8 s (392 k-points) on 4 vCPUs (AMD EPYC).", "r²SCAN single point with band energies, 2 runs (4 atoms, 108 k-points): 4 s (bands at 68 k-points) and 4 s (bands at 3 k-points) on 4 vCPUs (AMD EPYC).", "r²SCAN+SOC single point with band energies, 5 runs (4 atoms, 108 k-points): from 9 s (bands at 3 k-points) to 19 s (bands at 48 k-points) on 4 vCPUs (AMD EPYC), summing to 63 s.", "Gaussian-process model of a hybrid's correction to the bands, 3 runs: 1 s each on 4 vCPUs (AMD EPYC), summing to 3 s.", "HSE06+SOC single point with band energies, 2 runs (4 atoms, 49 k-points, light settings): 60 s (bands at 20 k-points) and 67 s (bands at 28 k-points) on 16 vCPUs.", "BoltzTraP2, band interpolation and Boltzmann transport (4 atoms, 8 bands, 120 irreducible k-points): 14 s on 4 vCPUs (AMD EPYC).", "BoltzTraP2, band interpolation and search for valleys (4 atoms, 8 bands, 120 irreducible k-points): 15 s on 4 vCPUs (AMD EPYC).", "Together these used 42 vCPU-minutes."]}}